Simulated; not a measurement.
{"formula": "Sr2NiRh4As3", "space_group": "P-4m2", "property": "electric field gradients and quadrupole couplings", "method": {"name": "r²SCAN", "program": "our DFT code", "known_error": "In our tests on 74 crystals, none a known magnet or with a U, 83 quadrupole couplings lay typically 10% from the measured ones, but small ones can be far off, and in four salts with nearly degenerate d orbitals Fe's Mössbauer splittings were mostly 1.6 to 3 times too large."}, "notes": ["The gradients are for atoms at rest. Vzz is the tensor's principal value of largest size. A coupling is the size of eQVzz/h, for the isotope's tabulated quadrupole moment Q (Stone, IAEA, INDC(NDS)-0833, 2021). A site's number counts its element's sites in the structure's order.", "The gradient at Ni is less sure than the known error says. In our repeats of gradients over 0.3 × 10²¹ V/m² that passed our other checks, our DFT code's and VASP's sizes differed by over a quarter at 17 of 48 sites of Ni and 12 of 44 of Ir, against 4% of all others.", "The gradients are those of the magnetic state, whose order, uneven filling of the orbitals or slight distortion can give a site a gradient or an asymmetry that the structure's symmetry forbids. Where it makes a site's atoms differ, the largest is given. An NQR line leaves out the hyperfine field of that order, which would split it.", "The remaining notes are on the crystal's structure and ground state.", "r²SCAN can give a metal moments that are too large, or that the real one lacks, and can choose the wrong order."], "caution": "Some of these results are doubtful; see the notes after them.", "values": {"sites": {"Sr": {"Vzz_1e21_V_per_m2": -0.7, "asymmetry": 0.86, "isotope": "87Sr", "quadrupole_coupling_size_MHz": 5.18, "highest_NQR_line_MHz": 0.809}, "Ni": {"Vzz_1e21_V_per_m2": 2.51, "asymmetry": 0.0, "isotope": "61Ni", "quadrupole_coupling_size_MHz": 9.84, "highest_NQR_line_MHz": 4.92}, "Rh1": {"Vzz_1e21_V_per_m2": -1.49, "asymmetry": 0.0}, "Rh2": {"Vzz_1e21_V_per_m2": 0.13, "asymmetry": 0.0}, "Rh3": {"Vzz_1e21_V_per_m2": 6.77, "asymmetry": 0.63}, "As1": {"Vzz_1e21_V_per_m2": -5.33, "asymmetry": 0.0, "Vzz_axis": "along c", "isotope": "75As", "quadrupole_coupling_size_MHz": 40.0, "highest_NQR_line_MHz": 20.0}, "As2": {"Vzz_1e21_V_per_m2": -5.01, "asymmetry": 0.51, "Vzz_axis": "along c (towards a neighbouring Rh)", "isotope": "75As", "quadrupole_coupling_size_MHz": 37.7, "highest_NQR_line_MHz": 19.6}}}, "structure": {"cell": {"a": 4.246, "c": 10.057}, "sites": [["Sr", "2g", 0, 0.5, 0.2424], ["Ni", "1a", 0, 0, 0], ["Rh", "1c", 0.5, 0.5, 0.5], ["Rh", "1d", 0, 0, 0.5], ["Rh", "2g", 0, 0.5, 0.8789], ["As", "1b", 0.5, 0.5, 0], ["As", "2g", 0, 0.5, 0.6352]], "relaxed_in": "r²SCAN", "starting_structure": "a calculated one from the Alexandria database"}, "ground_state": {"method": "r²SCAN", "program": "our DFT code", "energy_above_hull_meV_per_atom": 41, "magnetic_order": "ferromagnetic", "kind_of_order_is_decided_in_this_method": false}, "notes_on_the_results": {"notes": ["By Löwdin's projections, As1's p orbital along the axis of Vzz holds 1.24 electrons, and the two across it 1.19 each on average; As2's p orbital along the axis of Vzz holds 1.20 electrons, and the two across it 1.17 each on average. These counts move charge from anions to cations, so they compare only between sites with like neighbours, and to about 0.03 electron. In our tests an imbalance of under 0.2 electron followed the gradient poorly.", "At Sr, Ni, Rh1, Rh2 and Rh3, a coarser mesh of k-points may change the gradient by up to a quarter, or by 0.04 × 10²¹ V/m² where it is small.", "Where the asymmetry is near 1, Vzz's sign and axis say little.", "The remaining notes are on the crystal's structure and ground state.", "The magnetic order is undecided, since the lowest states are too close to rank with confidence."]}, "run_times": {"this_property": ["Our DFT code, r²SCAN single point with electric field gradients, 2 runs (10 atoms, spin-polarised): 62 s (1,024 k-points) and 1.9 min (2,250 k-points) on 16 vCPUs (AMD EPYC).", "Our DFT code, r²SCAN single point (10 atoms, 512 k-points, spin-polarised): 39 s on 16 vCPUs (AMD EPYC).", "Together these used 57 vCPU-minutes."]}}